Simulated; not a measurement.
{"series": "Loss of OiPr from Si(OiPr)ₙCl₄₋ₙ as a radical, in the gas", "what_changes": "the number of OiPr ligands, n", "about": "These values are gathered from the members' own records, and the series may have further members that aren't given here. A pair of members is compared in the methods that have both. The methods disagree on it if two put it in opposite orders, each by more than any stated margin, and it's otherwise too close to tell if one is within that margin. Signs are counted likewise. A percentage is null where the mean size is within the margin. Agreement between methods doesn't show that they're right.", "quantities": [{"quantity": "the reaction's enthalpy at 298 K, in kJ/mol", "methods_and_checks": ["Single points, in Gaussian bases, on PBE0-D3(BJ) structures, with shared vibrational and spin–orbit terms. CCSD(T) is in a triple-zeta basis, with MP2's correction to quadruple zeta. A member may never have been made. The check that follows covers only the members that are marked as within it. On 36 measured main-group bond enthalpies (nearly all to H, halogens or alkyls, and none of them to Ga or In), ωB97M-V is off by a mean of 10 kJ/mol (3.1%), and passes the marks that were set beforehand."], "members": [{"member": "SiCl3(OiPr)", "ωB97M-V": 500.2, "PBE0-D3(BJ)": 468.5, "r²SCAN-D4": 462.8, "ωB97M(2)": 505.1, "CCSD(T)": 506.5}, {"member": "SiCl2(OiPr)2", "ωB97M-V": 511.6, "PBE0-D3(BJ)": 478.8, "r²SCAN-D4": 473.2, "ωB97M(2)": 513.9, "CCSD(T)": 517.1}, {"member": "SiCl(OiPr)3", "ωB97M-V": 525.4, "PBE0-D3(BJ)": 491.6, "r²SCAN-D4": 485.8, "ωB97M(2)": 525.2, "CCSD(T)": 529.1}, {"member": "Si(OiPr)4", "ωB97M-V": 537.7, "PBE0-D3(BJ)": 502.9, "r²SCAN-D4": 496.7, "ωB97M(2)": 535.4, "CCSD(T)": 540.3}], "agreement": {"margin": 4.0, "all methods": {"on_each_member's_sign": {"agree": 4, "disagree": 0}, "on_each_pair's_order": {"agree": 6, "disagree": 0}}, "PBE0-D3(BJ) against ωB97M-V": {"on_each_member's_sign": {"agree": 4, "disagree": 0}, "on_each_pair's_order": {"agree": 6, "disagree": 0}, "mean_difference": -33.3, "mean_absolute_difference_as_percent_of_the_mean_size": 6.4, "mean_absolute_difference_in_changes_between_members_as_percent_of_their_mean_size": 8.2}, "r²SCAN-D4 against ωB97M-V": {"on_each_member's_sign": {"agree": 4, "disagree": 0}, "on_each_pair's_order": {"agree": 6, "disagree": 0}, "mean_difference": -39.1, "mean_absolute_difference_as_percent_of_the_mean_size": 7.5, "mean_absolute_difference_in_changes_between_members_as_percent_of_their_mean_size": 9.5}, "ωB97M(2) against ωB97M-V": {"on_each_member's_sign": {"agree": 4, "disagree": 0}, "on_each_pair's_order": {"agree": 6, "disagree": 0}, "mean_difference": 1.17, "mean_absolute_difference_as_percent_of_the_mean_size": 0.5, "mean_absolute_difference_in_changes_between_members_as_percent_of_their_mean_size": 19.1}, "CCSD(T) against ωB97M-V": {"on_each_member's_sign": {"agree": 4, "disagree": 0}, "on_each_pair's_order": {"agree": 6, "disagree": 0}, "mean_difference": 4.52, "mean_absolute_difference_as_percent_of_the_mean_size": 0.9, "mean_absolute_difference_in_changes_between_members_as_percent_of_their_mean_size": 10.2}}}, {"quantity": "the length of the bond that breaks, in Å", "methods_and_checks": ["Relaxed in PBE0-D3(BJ), in the DFT code. On 33 measured gas-phase bond lengths, PBE0-D3(BJ) is off by a mean of 0.009 Å (0.5%), and passes the marks that were set beforehand."], "members": [{"member": "SiCl3(OiPr)", "PBE0-D3(BJ)": 1.604}, {"member": "SiCl2(OiPr)2", "PBE0-D3(BJ)": 1.604}, {"member": "SiCl(OiPr)3", "PBE0-D3(BJ)": 1.613}, {"member": "Si(OiPr)4", "PBE0-D3(BJ)": 1.626}]}]}